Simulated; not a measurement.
{"material": "amorphous SiO₂/largely crystalline HfO₂ with an oxide layer of 50% Dy and 50% P", "family": "dipole layers between amorphous silica and largely crystalline hafnia", "design": {"dopant": "Dy", "codopant": "P", "share": 50}, "added_cations_1e14_per_cm2": {"Dy": 3.63, "P": 3.63}, "method": "Learned potentials made this structure. NEP89 quenched the two films, and PET-MAD relaxed them, and then, with every mass set to 25 u, melted the middle of the stack at 5000 K, held it at 3200 K for 4.5 ps, cooled it to 1400 K in 9 ps and then to 100 K, and relaxed it. r²SCAN in our DFT code at 500 eV (PAW, Γ point, dipole correction) then relaxed it for up to 12 steps, towards 0.12 eV/Å. Atoms tagged 0 stayed where the potentials put them, and those tagged 2 moved as one body. The undoped stacks' and crystalline oxides' values were calculated beforehand in our DFT code, with the same PAW files. A threshold shift is the vacuum step of a blank, which is the same stack with a layer of HfO₂, less this stack's. The learned potential is poor for open 4f shells, so it melted Y in place of Dy, and only the DFT relaxation tells the two apart. There Dy is trivalent, with its 4f electrons held in the core, so their levels are left out of the gap. In trials with P alone, no chain of bonds joined the silica to the hafnia in 3 of 16 cells. The shift of such a cell is that of two separate faces with the oxide between them, and not of a bonded gate stack.", "check_against_measurements": "This method missed its check: for six elements, differences between mean shifts were 0.32 V off, where 0.25 was allowed and predicting no change gives 0.44. That supports a large change's direction, and not its size. The other quantities are unchecked. Measured with Dy alone, in other stacks: about −0.25 V from a 1 nm cap, of which an unknown share reached the interface (Van Elshocht et al., Journal of Vacuum Science and Technology B 27, 209, 2009). No measured shift was compared for P.", "limits": "There is no silicon channel, gate metal or fixed charge, and the layer was put at the interface by hand. The potentials have no explicit long-range electrostatics. PET-MAD's energies favour large dipoles more than r²SCAN's do, so it probably exaggerates differences between layers. The slab's free faces can set its gap. The melt's height is fixed by an assumed volume for each oxide, which the added thickness mostly repeats.", "note": "This is one small glass. Its step scatters from glass to glass by 0.6 to 1.2 V, depending on the layer, so only the mean of many is a prediction. A state's shares are as our DFT code divides it among the atoms, and another division would give other shares.", "caution": "Some of these results are doubtful; see the notes after them.", "zero_of_the_shifts": "The blank only adds HfO₂ to HfO₂, which should shift nothing, yet its vacuum step lies 0.26 ± 0.05 V from that of the stack with no layer, for an unknown cause. So the zero of these shifts is unsure by about that much, and those from the blank were mostly more negative than the measured ones. This layer's mean shift is negative from the blank and positive from the stack with no layer, so the calculation doesn't show which way it moves a threshold.", "threshold_shift_of_all_cells_V": {"mean": -0.204, "standard_error": 0.08, "cells": 128, "mean_from_the_stack_with_no_layer": 0.061}, "r2SCAN": {"vacuum_step_hafnia_less_silica_eV": -2.997, "slab_gap_eV": 2.808, "highest_filled_state_shares": {"O": 0.96, "Si": 0.03, "Hf": 0.0, "P": 0.0, "Dy": 0.01}, "lowest_empty_state_shares": {"O": 0.38, "Si": 0.0, "Hf": 0.61, "P": 0.0, "Dy": 0.0}, "threshold_shift_V": 2.081, "largest_force_left_eV_per_angstrom": 0.444, "dopants": {"Dy": {"effective_coordination_number": 4.53, "oxygen_bond_angstrom": 2.21, "share_of_its_oxygens_on_Si": 0.11, "share_of_its_oxygens_on_Hf": 0.67}, "P": {"effective_coordination_number": 3.93, "oxygen_bond_angstrom": 1.538, "share_of_its_oxygens_on_Si": 0.0, "share_of_its_oxygens_on_Hf": 0.67}}, "Si_O_Si_bridges": 47, "oxygens_on_one_Si": 2, "O_O_bonds": 0}, "structure_from_the_learned_potentials": {"cell_angstrom": [10.5, 10.5, 30.0], "elements": "O O O O O O O O O O Si O O Si O Si O Si Si Si O O Si O Si Si O O O O O O O O O Si Si Si Si O O O O Si Si Si Si O O O O O O Si O Si Si Si O Si Si O O O Si O O O O O O O O O Hf O O Hf O O O O Hf Hf O Hf Hf O O O O O O O Hf Hf Hf O O O Hf O O O O Hf O O O O O Hf Hf O O O O Hf O O O Hf Hf O O Hf Hf O O O Hf O Hf O O Hf Hf O Hf O Hf O O O P O O O O P O Dy O O Dy P O O O O Dy Dy O O O O P O", "tags": "111111010110011001101100110001111110100000001100101011010100010101000000212212122222111121121111122112211112221212222211212122112222211111212211111111111111111111111111", "positions_angstrom": [[1.865, 5.408, 12.317], [4.345, 6.536, 12.794], [9.349, 10.153, 10.755], [1.373, 0.366, 9.862], [10.176, 4.91, 10.887], [10.474, 3.668, 13.225], [4.453, 9.65, 6.79], [9.053, 1.254, 12.849], [8.537, 1.467, 6.341], [8.625, 6.977, 10.835], [3.478, 5.439, 11.917], [7.376, 3.233, 5.028], [0.946, 4.693, 7.03], [3.78, 2.475, 12.467], [5.605, 10.393, 10.427], [6.876, 3.673, 8.952], [5.668, 2.308, 6.553], [5.622, 10.444, 12.038], [1.536, 1.951, 10.248], [7.638, 4.477, 6.069], [7.609, 4.655, 10.009], [6.946, 2.119, 9.488], [7.037, 1.801, 5.813], [3.736, 7.984, 8.849], [10.454, 2.086, 12.731], [10.383, 10.282, 9.542], [4.227, 7.091, 6.442], [0.634, 2.072, 6.621], [2.06, 8.692, 6.923], [9.162, 8.808, 12.869], [4.217, 4.015, 12.149], [3.714, 5.85, 10.337], [7.154, 10.288, 12.428], [0.229, 2.257, 11.134], [9.762, 6.248, 13.059], [10.15, 5.696, 7.054], [8.645, 7.312, 12.448], [1.544, 3.213, 7.359], [5.978, 0.838, 9.2], [6.539, 0.26, 5.436], [0.088, 8.867, 8.756], [5.784, 6.479, 8.418], [7.687, 3.846, 7.567], [4.573, 2.698, 7.679], [5.534, 7.571, 12.356], [4.709, 6.914, 9.587], [0.469, 8.68, 7.174], [9.09, 5.178, 5.928], [5.653, 7.517, 10.74], [5.279, 3.87, 8.594], [4.978, 9.087, 12.701], [10.352, 9.984, 6.398], [2.831, 2.119, 11.181], [8.735, 10.28, 12.253], [9.738, 0.863, 8.528], [0.234, 5.065, 12.407], [5.798, 6.813, 6.811], [8.968, 5.586, 10.052], [4.536, 1.378, 8.635], [9.944, 0.983, 6.928], [3.575, 8.362, 7.26], [7.048, 7.221, 12.925], [6.461, 5.6, 5.982], [0.915, 1.084, 13.508], [6.073, 9.755, 6.653], [3.209, 2.441, 13.946], [9.519, 5.755, 8.547], [6.605, 8.215, 6.501], [3.15, 3.108, 7.018], [6.627, 10.364, 8.068], [1.504, 2.949, 8.947], [10.481, 7.232, 6.656], [4.679, 1.339, 23.154], [1.559, 9.139, 19.191], [1.177, 8.06, 24.544], [1.174, 9.314, 22.961], [2.822, 6.372, 17.546], [6.426, 5.476, 23.444], [4.582, 0.258, 19.681], [1.179, 6.588, 23.156], [6.425, 4.101, 24.914], [8.173, 9.316, 22.961], [9.926, 5.477, 23.444], [4.679, 2.808, 24.546], [9.937, 8.812, 17.234], [1.081, 4.797, 20.44], [1.193, 1.187, 20.684], [1.59, 4.022, 18.714], [8.176, 6.591, 23.154], [8.33, 6.657, 18.855], [1.011, 6.69, 19.793], [1.18, 4.063, 22.964], [6.388, 0.072, 21.349], [3.748, 1.299, 16.806], [4.884, 4.418, 20.716], [1.327, 8.338, 20.971], [3.04, 2.828, 17.813], [2.928, 1.661, 24.972], [2.926, 4.102, 24.922], [6.602, 1.279, 17.886], [8.214, 3.437, 20.726], [9.922, 1.662, 24.971], [2.928, 6.912, 24.972], [3.18, 7.921, 21.266], [8.111, 9.549, 18.744], [8.205, 6.795, 20.884], [9.624, 5.297, 21.297], [6.426, 9.352, 24.919], [8.177, 1.344, 23.146], [4.677, 6.591, 23.152], [8.951, 2.778, 16.79], [9.924, 0.226, 23.445], [10.461, 2.669, 17.935], [6.425, 6.91, 24.971], [9.926, 6.912, 24.97], [4.683, 9.315, 22.959], [4.674, 4.064, 22.963], [2.926, 0.226, 23.444], [6.629, 5.481, 21.297], [9.551, 8.222, 20.994], [1.176, 1.339, 23.161], [4.755, 9.089, 20.794], [4.678, 8.06, 24.544], [10.138, 0.125, 21.305], [2.927, 9.353, 24.913], [8.177, 2.81, 24.54], [5.998, 1.634, 19.86], [0.011, 2.874, 20.5], [8.177, 4.068, 22.958], [6.431, 1.659, 24.969], [8.176, 8.061, 24.545], [9.925, 4.104, 24.915], [6.429, 0.224, 23.443], [2.945, 4.956, 21.25], [2.69, 0.114, 21.394], [1.226, 7.708, 17.722], [8.261, 9.941, 20.788], [4.606, 8.383, 18.913], [1.177, 2.812, 24.548], [5.235, 6.585, 16.781], [2.928, 5.474, 23.449], [9.922, 9.353, 24.916], [2.12, 9.008, 16.542], [6.286, 2.914, 21.392], [6.676, 0.464, 16.558], [7.958, 5.381, 16.836], [4.964, 1.341, 12.469], [4.316, 2.905, 19.529], [9.962, 0.649, 18.207], [9.049, 5.664, 17.844], [6.774, 8.218, 20.553], [2.212, 1.07, 15.103], [9.473, 4.476, 18.775], [8.136, 1.48, 20.22], [6.421, 7.877, 18.04], [4.232, 5.785, 17.596], [6.472, 1.47, 15.48], [4.775, 5.676, 19.06], [1.914, 1.393, 18.894], [6.963, 3.606, 19.133], [3.406, 10.013, 17.966], [6.974, 3.378, 16.897], [10.303, 6.243, 17.228], [1.369, 2.552, 16.545], [5.861, 9.686, 16.708], [8.222, 10.44, 16.454], [9.144, 10.002, 17.66], [4.255, 4.322, 17.036]]}, "structure_after_r2SCAN": {"cell_angstrom": [10.5, 10.5, 30.0], "elements": "O O O O O O O O O O Si O O Si O Si O Si Si Si O O Si O Si Si O O O O O O O O O Si Si Si Si O O O O Si Si Si Si O O O O O O Si O Si Si Si O Si Si O O O Si O O O O O O O O O Hf O O Hf O O O O Hf Hf O Hf Hf O O O O O O O Hf Hf Hf O O O Hf O O O O Hf O O O O O Hf Hf O O O O Hf O O O Hf Hf O O Hf Hf O O O Hf O Hf O O Hf Hf O Hf O Hf O O O P O O O O P O Dy O O Dy P O O O O Dy Dy O O O O P O", "tags": "111111010110011001101100110001111110100000001100101011010100010101000000212212122222111121121111122112211112221212222211212122112222211111212211111111111111111111111111", "positions_angstrom": [[1.93, 5.409, 12.295], [4.393, 6.604, 12.785], [9.471, 10.185, 10.76], [1.419, 0.412, 9.85], [10.182, 4.876, 10.898], [10.452, 3.817, 13.318], [4.453, 9.65, 6.79], [9.362, 1.201, 12.896], [8.537, 1.467, 6.341], [8.669, 6.978, 10.82], [3.544, 5.495, 11.896], [7.376, 3.233, 5.028], [0.946, 4.693, 7.03], [3.997, 2.538, 12.263], [5.649, 10.401, 10.446], [6.876, 3.673, 8.952], [5.668, 2.308, 6.553], [5.774, 10.507, 12.045], [1.732, 1.966, 10.26], [7.638, 4.477, 6.069], [7.618, 4.653, 10.014], [6.946, 2.121, 9.494], [7.037, 1.801, 5.813], [3.736, 7.984, 8.849], [10.641, 2.206, 13.044], [10.447, 10.3, 9.512], [4.227, 7.091, 6.442], [0.634, 2.072, 6.621], [2.06, 8.692, 6.923], [9.238, 8.821, 12.854], [4.378, 4.111, 12.051], [3.728, 5.905, 10.326], [7.316, 10.422, 12.414], [0.769, 2.263, 11.529], [9.837, 6.316, 13.038], [10.15, 5.696, 7.054], [8.705, 7.341, 12.416], [1.544, 3.213, 7.359], [5.978, 0.838, 9.2], [6.539, 0.26, 5.436], [0.088, 8.867, 8.756], [5.784, 6.479, 8.418], [7.687, 3.846, 7.567], [4.573, 2.698, 7.679], [5.607, 7.619, 12.344], [4.735, 6.946, 9.58], [0.469, 8.68, 7.174], [9.09, 5.178, 5.928], [5.687, 7.558, 10.729], [5.279, 3.87, 8.594], [5.152, 9.152, 12.728], [10.352, 9.984, 6.398], [3.216, 2.107, 10.897], [8.894, 10.313, 12.252], [9.738, 0.863, 8.528], [0.284, 5.114, 12.394], [5.798, 6.813, 6.811], [8.982, 5.572, 10.049], [4.536, 1.378, 8.635], [9.944, 0.983, 6.928], [3.575, 8.362, 7.26], [7.115, 7.228, 12.918], [6.461, 5.6, 5.982], [0.823, 1.593, 14.36], [6.073, 9.755, 6.653], [3.237, 2.52, 13.654], [9.519, 5.755, 8.547], [6.605, 8.215, 6.501], [3.15, 3.108, 7.018], [6.627, 10.364, 8.068], [1.504, 2.949, 8.947], [10.481, 7.232, 6.656], [5.456, 2.821, 23.288], [2.255, 10.795, 19.459], [1.954, 9.542, 24.678], [1.951, 10.796, 23.095], [3.647, 7.992, 17.707], [7.203, 6.957, 23.578], [5.366, 1.767, 19.831], [1.956, 8.07, 23.29], [7.202, 5.582, 25.048], [8.95, 10.798, 23.095], [10.703, 6.959, 23.578], [5.456, 4.29, 24.68], [10.766, 10.395, 17.394], [1.888, 6.239, 20.503], [1.97, 2.415, 20.47], [2.466, 5.566, 18.772], [8.953, 8.073, 23.288], [9.205, 8.242, 18.994], [1.845, 8.207, 19.934], [1.957, 5.544, 23.098], [7.165, 1.574, 21.485], [4.582, 2.83, 16.751], [5.657, 5.934, 20.802], [2.12, 9.802, 21.179], [3.868, 4.341, 17.736], [3.705, 3.142, 25.106], [3.703, 5.583, 25.056], [7.393, 2.863, 18.003], [8.994, 4.917, 20.853], [10.699, 3.144, 25.105], [3.706, 8.394, 25.106], [4.001, 9.434, 21.365], [8.935, 11.106, 18.892], [9.004, 8.268, 21.028], [10.42, 6.73, 21.408], [7.203, 10.834, 25.053], [8.954, 2.826, 23.279], [5.454, 8.072, 23.286], [9.768, 4.377, 16.929], [10.701, 1.708, 23.579], [11.298, 4.275, 18.036], [7.202, 8.391, 25.105], [10.704, 8.394, 25.104], [5.46, 10.797, 23.093], [5.451, 5.545, 23.097], [3.703, 1.708, 23.578], [7.392, 6.997, 21.435], [10.35, 9.677, 21.186], [1.953, 2.82, 23.295], [5.576, 10.581, 20.9], [5.455, 9.542, 24.678], [10.873, 1.603, 21.46], [3.704, 10.835, 25.047], [8.954, 4.292, 24.674], [6.774, 3.151, 19.973], [0.942, 4.258, 20.439], [8.954, 5.55, 23.092], [7.208, 3.141, 25.102], [8.953, 9.542, 24.679], [10.702, 5.585, 25.049], [7.206, 1.705, 23.577], [3.728, 6.438, 21.365], [3.442, 1.625, 21.514], [2.027, 9.275, 17.962], [9.042, 11.423, 20.953], [5.496, 9.914, 19.024], [1.954, 4.293, 24.682], [6.038, 8.173, 16.897], [3.704, 6.955, 23.582], [10.699, 10.835, 25.05], [2.895, 10.593, 16.796], [7.046, 4.444, 21.486], [7.507, 2.046, 16.684], [8.775, 6.983, 17.007], [5.206, 1.458, 12.462], [5.18, 4.454, 19.54], [10.815, 2.221, 18.379], [9.901, 7.251, 17.979], [7.6, 9.718, 20.685], [2.454, 2.102, 15.483], [10.358, 6.073, 18.89], [8.911, 2.979, 20.366], [7.301, 9.395, 18.129], [5.04, 7.359, 17.705], [7.34, 3.04, 15.596], [5.598, 7.208, 19.156], [2.9, 2.868, 18.821], [7.839, 5.154, 19.244], [4.423, 11.584, 17.98], [7.802, 4.964, 16.976], [11.144, 7.839, 17.344], [2.14, 4.085, 16.604], [6.703, 11.258, 16.859], [9.058, 12.028, 16.628], [9.966, 11.578, 17.825], [5.047, 5.93, 17.085]]}, "notes_on_the_results": {"known_limit": "Where our DFT code holds a lanthanide's 4f shell in the core, it uses pslibrary's PAW files with an added f projector. That projector was set by agreement with VASP, so a repeat in VASP isn't wholly independent. "}, "run_times": ["melt and quench of 2 cells with the learned potential PET-MAD, 64 runs (168 atoms): 2,572 to 6,268 s each on 4 vCPUs (AMD EPYC, Intel Xeon).", "r²SCAN relaxation in our DFT code, 128 runs (168 atoms): 143 to 1,090 s each on 16 vCPUs (AMD EPYC, Intel Xeon).", "HSE06 single point in our DFT code, 4 runs (168 atoms): 658 to 1,428 s each on 16 vCPUs (AMD EPYC, Intel Xeon)."]}